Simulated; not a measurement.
{"material": "amorphous SiO₂/largely crystalline HfO₂ with an oxide layer of 50% Al and 50% Bi", "family": "dipole layers between amorphous silica and largely crystalline hafnia", "design": {"dopant": "Bi", "codopant": "Al", "share": 50}, "added_cations_1e14_per_cm2": {"Al": 3.63, "Bi": 3.63}, "method": "Learned potentials made this structure. NEP89 quenched the two films, and PET-MAD relaxed them, and then, with every mass set to 25 u, melted the middle of the stack at 5000 K, held it at 3200 K for 4.5 ps, cooled it to 1400 K in 9 ps and then to 100 K, and relaxed it. r²SCAN at 500 eV (PAW, Γ point, dipole correction) then relaxed it for up to 12 steps, towards 0.12 eV/Å. Atoms tagged 0 stayed where the potentials put them, and those tagged 2 moved as one body. The undoped stacks' and crystalline oxides' values were calculated beforehand in the DFT code, with the same PAW files. A threshold shift is the vacuum step of a blank, which is the same stack with a layer of HfO₂, less this stack's.", "check_against_measurements": "This method missed its check: for six elements, differences between mean shifts were 0.32 V off, where 0.25 was allowed and predicting no change gives 0.44. That supports a large change's direction, and not its size. The other quantities are unchecked. Measured with Al alone, in other stacks: +40 mV for each 10¹⁴/cm² (Suarez-Segovia et al., IEEE Electron Device Letters), and +0.12 V for 0.56 nm of its oxide (Zheng et al., IEEE Transactions on Electron Devices, 2022). No measured shift was compared for Bi.", "limits": "There is no silicon channel, gate metal or fixed charge, and the layer was put at the interface by hand. The potentials have no explicit long-range electrostatics. PET-MAD's energies favour large dipoles more than r²SCAN's do, so it probably exaggerates differences between layers. The slab's free faces can set its gap. The melt's height is fixed by an assumed volume for each oxide, which the added thickness mostly repeats.", "note": "This is one small glass. Its step scatters from glass to glass by 0.6 to 1.2 V, depending on the layer, so only the mean of many is a prediction. A state's shares are as the DFT code divides it among the atoms, and another division would give other shares.", "zero_of_the_shifts": "The blank only adds HfO₂ to HfO₂, which should shift nothing, yet its vacuum step lies 0.26 ± 0.05 V from that of the stack with no layer, for an unknown cause. So the zero of these shifts is unsure by about that much, and those from the blank were mostly more negative than the measured ones.", "threshold_shift_of_all_cells_V": {"mean": -0.333, "standard_error": 0.073, "cells": 126, "mean_from_the_stack_with_no_layer": -0.07}, "r2SCAN": {"vacuum_step_hafnia_less_silica_eV": -0.368, "slab_gap_eV": 3.367, "highest_filled_state_shares": {"O": 0.96, "Si": 0.0, "Hf": 0.04, "Al": 0.0, "Bi": 0.0}, "lowest_empty_state_shares": {"O": 0.44, "Si": 0.01, "Hf": 0.04, "Al": 0.01, "Bi": 0.51}, "threshold_shift_V": -1.258, "largest_force_left_eV_per_angstrom": 0.094, "dopants": {"Al": {"effective_coordination_number": 3.93, "oxygen_bond_angstrom": 1.764, "share_of_its_oxygens_on_Si": 0.44, "share_of_its_oxygens_on_Hf": 0.56}, "Bi": {"effective_coordination_number": 4.01, "oxygen_bond_angstrom": 2.247, "share_of_its_oxygens_on_Si": 0.38, "share_of_its_oxygens_on_Hf": 0.56}}, "Si_O_Si_bridges": 42, "oxygens_on_one_Si": 12, "O_O_bonds": 0}, "structure_from_the_learned_potentials": {"cell_angstrom": [10.5, 10.5, 29.0], "elements": "O O O Si O Si Si Si O O O O O O Si O Si Si O O O O O O Si O Si O O Si Si Si O Si O O O Si Si O O O O O O O O Si O O O Si O Si O O O O O O Si O Si O Si O Si O Si O Si O O O O O O O Hf O O O O O O Hf Hf Hf O Hf O Hf O O Hf O O O O O O O O O O Hf O O Hf O O O O Hf O Hf Hf O O O O Hf O Hf O O Hf O O O Hf Hf O O Hf Hf Hf Hf O Hf Hf O O Hf O Al Al O Al O Bi O O O Al Bi O O Bi O O O O Bi", "tags": "10100011111111100111100011000101010111110011101110101110000000100111000011211211212212221111122212121121122211221111222221211221111121222221222111111111111111111111", "positions_angstrom": [[3.368, 8.621, 11.066], [4.009, 0.845, 5.747], [0.998, 2.035, 12.658], [4.506, 9.771, 5.862], [3.148, 3.468, 6.214], [2.521, 4.906, 6.81], [3.708, 4.903, 9.671], [9.183, 2.974, 9.253], [4.91, 10.456, 12.198], [1.022, 4.6, 12.301], [9.249, 3.289, 12.547], [8.865, 6.876, 12.608], [2.965, 5.986, 10.613], [2.868, 5.73, 13.967], [5.556, 1.422, 12.233], [4.399, 2.02, 8.107], [7.486, 9.611, 6.053], [4.064, 2.025, 9.712], [1.408, 10.104, 13.545], [3.359, 0.622, 10.145], [5.385, 6.856, 11.664], [7.993, 0.663, 5.912], [10.472, 0.589, 6.296], [8.596, 8.468, 5.639], [4.267, 9.91, 10.794], [7.568, 6.765, 10.355], [9.773, 7.464, 6.194], [3.448, 8.718, 5.15], [9.188, 4.302, 8.324], [0.292, 0.579, 12.92], [3.411, 1.947, 6.809], [1.373, 5.86, 13.296], [0.634, 7.739, 5.305], [0.255, 3.248, 11.876], [2.069, 1.305, 7.467], [1.46, 7.177, 12.306], [5.064, 2.388, 18.243], [8.383, 7.78, 11.357], [5.19, 1.921, 15.157], [7.915, 3.027, 10.256], [2.666, 6.396, 6.102], [0.243, 10.16, 8.692], [9.492, 8.358, 10.314], [3.24, 3.392, 10.066], [5.68, 6.081, 18.255], [9.349, 5.873, 6.122], [5.575, 9.754, 9.825], [2.269, 7.438, 10.924], [1.389, 7.86, 9.657], [8.902, 1.745, 8.19], [5.301, 2.149, 10.799], [9.834, 4.478, 6.835], [5.324, 5.079, 9.853], [7.801, 3.101, 11.853], [10.5, 3.02, 10.263], [1.863, 9.152, 6.99], [10.144, 7.732, 7.771], [6.03, 9.548, 5.28], [9.42, 3.087, 6.03], [0.948, 4.583, 6.984], [9.185, 1.55, 6.59], [3.348, 5.159, 8.168], [5.983, 6.575, 10.179], [7.209, 9.273, 7.616], [2.166, 7.961, 5.876], [7.261, 1.486, 12.291], [0.027, 8.567, 9.118], [6.874, 4.219, 12.471], [1.078, 0.036, 7.352], [4.611, 9.432, 7.459], [5.838, 8.989, 8.414], [5.655, 7.423, 8.802], [10.203, 2.213, 18.139], [5.097, 2.265, 13.512], [1.732, 4.314, 23.797], [5.329, 4.247, 20.184], [0.134, 7.953, 20.201], [4.171, 0.805, 23.847], [1.284, 0.79, 18.604], [4.23, 4.512, 16.779], [1.767, 2.567, 21.841], [1.029, 8.116, 16.203], [1.731, 0.814, 23.794], [6.984, 7.808, 23.798], [2.486, 9.451, 18.405], [5.609, 4.308, 22.324], [0.36, 4.31, 22.322], [8.277, 6.057, 23.422], [10.472, 4.118, 20.038], [9.197, 2.513, 19.836], [0.08, 0.88, 20.254], [1.28, 4.706, 18.554], [0.067, 6.266, 17.724], [4.174, 4.307, 23.848], [5.608, 0.806, 22.325], [9.422, 0.81, 23.85], [2.878, 4.4, 19.828], [1.769, 9.558, 21.84], [7.635, 5.188, 16.829], [9.424, 4.309, 23.848], [0.962, 0.719, 16.435], [5.666, 5.9, 14.41], [9.74, 2.562, 22.032], [2.398, 2.554, 18.247], [3.639, 2.04, 15.627], [8.275, 9.556, 23.423], [9.745, 9.562, 22.034], [4.492, 2.556, 22.034], [9.143, 9.433, 19.867], [2.866, 0.829, 19.994], [7.019, 6.059, 21.839], [9.743, 6.059, 22.028], [2.532, 6.526, 18.67], [6.16, 4.092, 17.576], [4.75, 7.877, 20.208], [7.345, 7.116, 17.373], [8.274, 2.559, 23.425], [4.494, 9.556, 22.032], [7.02, 9.553, 21.841], [6.983, 4.311, 23.795], [1.733, 7.807, 23.791], [1.837, 9.758, 15.432], [1.77, 6.055, 21.836], [1.067, 7.959, 18.445], [10.371, 9.675, 18.32], [4.494, 6.056, 22.032], [0.358, 0.812, 22.324], [8.099, 0.686, 19.844], [8.743, 7.254, 15.781], [7.957, 0.529, 17.061], [4.124, 9.736, 19.679], [3.868, 2.617, 19.849], [9.425, 7.807, 23.844], [1.55, 4.296, 16.635], [0.36, 7.808, 22.319], [5.612, 7.806, 22.325], [3.024, 6.056, 23.42], [3.024, 2.558, 23.423], [4.174, 7.806, 23.848], [4.269, 5.961, 19.744], [3.025, 9.555, 23.422], [7.017, 2.557, 21.842], [6.98, 0.807, 23.795], [6.646, 1.053, 18.496], [3.647, 9.166, 15.636], [10.426, 6.749, 16.003], [5.229, 9.577, 16.248], [0.255, 5.953, 14.47], [8.43, 0.038, 12.471], [9.441, 0.513, 13.943], [8.077, 5.758, 14.213], [5.991, 7.994, 16.247], [7.959, 8.217, 18.895], [6.25, 2.944, 15.851], [2.957, 3.25, 16.666], [9.38, 1.694, 16.171], [7.573, 2.965, 18.672], [5.393, 0.79, 20.227], [4.091, 6.472, 15.793], [9.938, 0.239, 11.593], [5.746, 0.421, 15.289], [5.268, 10.014, 17.992], [7.655, 9.09, 11.997], [4.796, 5.058, 12.67]]}, "structure_after_r2SCAN": {"cell_angstrom": [10.5, 10.5, 29.0], "elements": "O O O Si O Si Si Si O O O O O O Si O Si Si O O O O O O Si O Si O O Si Si Si O Si O O O Si Si O O O O O O O O Si O O O Si O Si O O O O O O Si O Si O Si O Si O Si O Si O O O O O O O Hf O O O O O O Hf Hf Hf O Hf O Hf O O Hf O O O O O O O O O O Hf O O Hf O O O O Hf O Hf Hf O O O O Hf O Hf O O Hf O O O Hf Hf O O Hf Hf Hf Hf O Hf Hf O O Hf O Al Al O Al O Bi O O O Al Bi O O Bi O O O O Bi", "tags": "10100011111111100111100011000101010111110011101110101110000000100111000011211211212212221111122212121121122211221111222221211221111121222221222111111111111111111111", "positions_angstrom": [[3.451, 8.642, 11.088], [4.009, 0.845, 5.747], [1.123, 2.041, 12.506], [4.506, 9.771, 5.862], [3.148, 3.468, 6.214], [2.521, 4.906, 6.81], [3.775, 4.91, 9.655], [9.222, 2.971, 9.236], [5.012, 10.496, 12.184], [1.17, 4.608, 12.185], [9.379, 3.314, 12.494], [8.882, 6.806, 12.533], [3.068, 6.03, 10.575], [2.983, 5.814, 13.855], [5.67, 1.457, 12.158], [4.399, 2.02, 8.107], [7.486, 9.611, 6.053], [4.106, 2.035, 9.711], [1.543, 10.091, 13.247], [3.397, 0.644, 10.176], [5.492, 6.851, 11.625], [7.993, 0.663, 5.912], [10.472, 0.589, 6.296], [8.596, 8.468, 5.639], [4.328, 9.938, 10.806], [7.641, 6.779, 10.246], [9.773, 7.464, 6.194], [3.448, 8.718, 5.15], [9.188, 4.302, 8.324], [0.406, 0.585, 12.7], [3.411, 1.947, 6.809], [1.486, 5.876, 13.185], [0.634, 7.739, 5.305], [0.369, 3.276, 11.782], [2.069, 1.305, 7.467], [1.494, 7.2, 12.205], [5.212, 2.453, 17.986], [8.444, 7.746, 11.31], [5.337, 2.05, 15.001], [7.979, 3.039, 10.25], [2.666, 6.396, 6.102], [0.243, 10.16, 8.692], [9.627, 8.291, 10.337], [3.306, 3.409, 10.084], [5.734, 6.269, 17.939], [9.349, 5.873, 6.122], [5.609, 9.775, 9.807], [2.353, 7.474, 10.863], [1.513, 7.91, 9.568], [8.902, 1.745, 8.19], [5.408, 2.132, 10.705], [9.834, 4.478, 6.835], [5.395, 5.069, 9.798], [7.914, 3.121, 11.842], [10.575, 3.043, 10.18], [1.863, 9.152, 6.99], [10.144, 7.732, 7.771], [6.03, 9.548, 5.28], [9.42, 3.087, 6.03], [0.948, 4.583, 6.984], [9.185, 1.55, 6.59], [3.348, 5.159, 8.168], [6.055, 6.56, 10.137], [7.209, 9.273, 7.616], [2.166, 7.961, 5.876], [7.369, 1.506, 12.249], [0.093, 8.559, 9.105], [6.988, 4.245, 12.436], [1.078, 0.036, 7.352], [4.611, 9.432, 7.459], [5.838, 8.989, 8.414], [5.655, 7.423, 8.802], [10.364, 2.285, 17.86], [5.197, 2.388, 13.362], [1.991, 4.422, 23.484], [5.533, 4.379, 19.793], [0.351, 8.065, 19.905], [4.43, 0.913, 23.534], [1.466, 0.881, 18.305], [4.327, 4.594, 16.623], [2.026, 2.675, 21.527], [1.174, 8.199, 15.915], [1.99, 0.922, 23.48], [7.243, 7.916, 23.485], [2.67, 9.546, 18.111], [5.868, 4.416, 22.011], [0.619, 4.418, 22.008], [8.536, 6.165, 23.108], [10.649, 4.215, 19.749], [9.374, 2.602, 19.564], [0.285, 0.976, 19.956], [1.439, 4.811, 18.286], [0.214, 6.375, 17.488], [4.433, 4.415, 23.535], [5.867, 0.914, 22.012], [9.68, 0.918, 23.536], [3.037, 4.506, 19.591], [2.028, 9.666, 21.526], [7.766, 5.305, 16.71], [9.683, 4.417, 23.534], [1.16, 0.815, 16.135], [5.792, 5.92, 14.338], [9.999, 2.669, 21.718], [2.532, 2.682, 18.012], [3.78, 2.114, 15.45], [8.534, 9.664, 23.11], [10.004, 9.67, 21.721], [4.751, 2.664, 21.721], [9.346, 9.544, 19.597], [3.053, 0.93, 19.687], [7.278, 6.167, 21.525], [10.002, 6.167, 21.715], [2.701, 6.631, 18.363], [6.269, 4.218, 17.464], [4.903, 7.99, 19.92], [7.48, 7.257, 17.152], [8.533, 2.666, 23.111], [4.752, 9.664, 21.718], [7.279, 9.661, 21.527], [7.242, 4.419, 23.481], [1.992, 7.915, 23.478], [1.994, 9.828, 15.14], [2.028, 6.163, 21.522], [1.243, 8.071, 18.143], [10.54, 9.776, 18.02], [4.753, 6.164, 21.718], [0.616, 0.92, 22.011], [8.291, 0.78, 19.545], [8.86, 7.34, 15.578], [8.143, 0.608, 16.776], [4.31, 9.846, 19.393], [4.018, 2.72, 19.586], [9.684, 7.915, 23.531], [1.648, 4.363, 16.37], [0.619, 7.916, 22.006], [5.871, 7.914, 22.011], [3.283, 6.164, 23.107], [3.282, 2.666, 23.11], [4.432, 7.914, 23.535], [4.381, 6.091, 19.488], [3.284, 9.663, 23.109], [7.276, 2.665, 21.528], [7.239, 0.915, 23.481], [6.83, 1.15, 18.208], [3.809, 9.282, 15.341], [10.541, 6.846, 15.779], [5.384, 9.689, 15.965], [0.345, 5.94, 14.323], [8.534, 0.038, 12.354], [9.604, 0.483, 13.78], [8.148, 5.703, 14.174], [6.162, 8.123, 15.968], [8.129, 8.33, 18.667], [6.384, 3.08, 15.684], [3.062, 3.344, 16.421], [9.558, 1.78, 15.902], [7.742, 3.047, 18.414], [5.598, 0.878, 19.936], [4.254, 6.589, 15.725], [9.987, 0.312, 11.405], [5.922, 0.555, 15.057], [5.44, 10.11, 17.706], [7.748, 9.085, 11.923], [4.884, 5.073, 12.637]]}, "run_times": ["melt and quench of 2 cells with the learned potential PET-MAD, 64 runs (164 atoms): 3,528 to 5,524 s each on 4 vCPUs (AMD EPYC).", "r²SCAN relaxation, 128 runs (164 atoms): 132 to 892 s each on 16 vCPUs (AMD EPYC, Intel Xeon).", "HSE06 single point, 4 runs (164 atoms): 434 to 742 s each on 16 vCPUs (AMD EPYC, Intel Xeon)."]}